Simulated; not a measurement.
{"formula": "BaSrPuO6", "space_group": "P312", "property": "refractive index and optical absorption", "method": {"name": "r²SCAN with spin–orbit coupling, by independent particles, with the shift that would give HSE06's gap without the coupling, and without excitons, local fields or phonons", "program": "dft", "known_error": "In our tests it missed 15 measured gaps of compounds of Tl, Pb or Bi by 0.4 eV on average, mostly too low, and eight refractive indices were 4% too high."}, "notes": ["Each transition is smeared by 0.1 eV, which limits how well an onset is placed.", "The remaining notes are on the crystal's structure and ground state.", "The ground state's two gaps alone don't show whether spin–orbit coupling has inverted the bands.", "Where empty 5f levels set the gap, that in r²SCAN can be far narrower than a hybrid functional's, and we haven't tested it against measurement.", "With spin–orbit coupling a gap in r²SCAN is usually too narrow, unless the bands are inverted, so it needn't be nearer the real one than the gap without."], "structure": {"cell": {"a": 6.075, "c": 5.177}, "sites": [["Ba", "1a", 0, 0, 0], ["Sr", "1d", "1/3", "2/3", 0.5], ["Pu", "1f", "2/3", "1/3", 0.5], ["O", "6l", 0.3999, 0.0594, 0.7074]], "relaxed_in": "r²SCAN", "starting_structure": "a calculated one from the Alexandria database"}, "values": {"refractive_index_at_long_wavelengths": 2.03, "electronic_permittivity": 4.12, "refractive_index_at_589_nm": 2.27, "refractive_index_at_589_nm_by_polarisation": {"across c": 2.25, "along c": 2.29}, "birefringence_at_long_wavelengths": 0.068, "birefringence_at_589_nm": 0.042, "abbe_number": null, "onset_of_direct_absorption_at_1_per_μm_eV": 2.15, "onset_above_band_gap_eV": 0.0, "onset_of_direct_absorption_at_10_per_μm_eV": 2.83, "direct_absorption_at_589_nm_per_μm": 0, "efficiency_of_an_ideal_solar_cell_0.5_μm_thick_by_direct_absorption_percent": 18.2}, "ground_state": {"method": "r²SCAN", "program": "dft", "energy_above_hull_meV_per_atom": 162, "magnetic_order": "none"}, "notes_on_the_results": {"notes": ["Every transition is moved up by 1.75 eV, which without the coupling would make the least direct gap 2.46 eV, as in HSE06. The coupling narrows r²SCAN's least direct gap by 0.31 eV, to 0.40 eV, which the shift makes 2.15 eV. It narrows r²SCAN's band gap by 0.27 eV, and the same change turns the 2.42 eV in HSE06 into 2.15 eV.", "Up to 9 eV, the mean ε₂, smoothed by 0.1 eV, has 6 peaks, of which the lowest in energy and the most prominent are 0.86 at 2.4 eV, 7.2 at 4.3 eV, 6.1 at 7.4 eV and 6.9 at 8.8 eV.", "The mean index doesn't rise from 656 nm to 486, where it is 2.16 and 2.09, so it has no Abbe number.", "Sunlight (AM1.5G) offers 11.5 mA/cm² above the band gap of 2.15 eV, of which a film 500 nm thick on a mirror, with no reflection at its front, absorbs 10.7. With only the radiative loss of a perfect absorber with that gap, a film's efficiency would be 18.2%. That is as uncertain as the absorption near the edge.", "Without the coupling, by the same functional and shift, absorption would reach 1 per μm at 2.46 eV, which is 0.04 eV above its band gap of 2.42 eV; the index at 589 nm would be 2.13; a film's efficiency would be 10.5%.", "The shift exceeds the unshifted direct gap with the coupling, so the strength of the absorption near the edge is uncertain. The coupling could be strong enough here to have inverted the bands, which this crystal's symmetry wouldn't show. If it has, this isn't an ordinary insulator's spectrum. r²SCAN misplaces the f levels of Pu, so the transitions from or to them are unreliable.", "HSE06's own gap with the coupling is 1.99 eV, where this spectrum takes 2.15."]}, "run_times": {"this_property": ["HSE06 single point (9 atoms, 96 k-points): 81 s on 16 vCPUs (Intel Xeon).", "r²SCAN+SOC single point with band energies (9 atoms, 96 k-points, with a search for the band edges over many further k-points): 1.7 min on 16 vCPUs (Intel Xeon).", "r²SCAN+SOC ground state and band symmetries (9 atoms, 96 k-points): 19 s on 16 vCPUs (Intel Xeon).", "r²SCAN+SOC single point with independent-particle optics (9 atoms, 150 k-points, 9,600-point k-mesh for the optics, 112 empty bands): 30 min on 32 vCPUs (Intel Xeon).", "r²SCAN single point with independent-particle optics (9 atoms, 150 k-points, 9,600-point k-mesh for the optics, 56 empty bands): 5.5 min on 16 vCPUs (Intel Xeon).", "r²SCAN single point with independent-particle optics (9 atoms, 252 k-points, 56 empty bands, k·p interpolation between the k-points): 8.9 min on 4 vCPUs (Intel Xeon).", "Together these used 19 vCPU-hours."]}}